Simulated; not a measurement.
{"formula": "Mg2NiTa2O8", "space_group": "C2/c", "property": "surface energy and band edges", "of": {"face": "(0 0 1)", "termination": "O, with 2 O at 0.21 Å beneath it as cut"}, "method": {"name": "r²SCAN+U (U = 2.4 eV on Ni) on a slab, with HSE06 for the band edges that are marked so", "program": "dft", "known_error": "Magnets with a gap are untested, and on ten faces of other crystals ionisation energies were on average 0.8 eV too low in r²SCAN and 0.4 eV off in HSE06, and up to 1.7 and 1.1 too low. No slab in those tests had a U."}, "notes": ["The slab was started in the crystal's magnetic order, and no other was tried at the face.", "The band edges are the crystal's own, and leave out the face's states in the gap.", "The moments are sizes, for each element's outermost atoms, however deep those lie. Each is within a sphere whose radius is about 0.4 of its atom's shortest bond, so a change in that bond at the face changes the value by that alone.", "The cut breaks 7.2 Mg–O (1.99 to 2.24 Å), 7.2 Ta–O (1.95 to 2.03 Å) and 3.6 Ni–O (2.05 Å) bonds per nm², for the two new faces together.", "With a U, the d or f electrons at a face may have several states, and no other was sought.", "The slab is bare and stoichiometric. A learned potential (PET-OMat) chose its cut and starting positions, from which r²SCAN+U relaxed it, with its middle held. A reconstruction may have been missed.", "The values leave out spin–orbit coupling.", "The remaining notes are on the crystal's structure and ground state.", "In our tests on oxides of divalent Mn or Ni, the gap in r²SCAN with a U was mostly too narrow, by up to 1.8 eV.", "r²SCAN+U can choose the wrong magnetic order, or give one to a crystal that really has none."], "caution": "Some of these results are doubtful; see the notes after them.", "values": {"surface_energy_J_per_m2": 1.35, "ionisation_energy_eV": 7.18, "electron_affinity_eV": 3.35, "ionisation_energy_hse06_eV": 7.87, "electron_affinity_hse06_eV": 2.95, "gap_at_face_eV": 3.23, "empty_surface_states_below_conduction_bottom_eV": 0.6, "tensile_surface_stress_averaged_over_directions_N_per_m": 2.5, "outer_atoms_move_out_from_slab_middle_A": {"O": 0.04}, "moment_within_spheres_of_topmost_atoms_μB": {"Ni": 1.67}, "their_moment_within_spheres_in_the_crystal_μB": {"Ni": 1.72}}, "structure": {"cell": {"a": 18.773, "b": 5.912, "c": 5.131, "beta": 89.84}, "sites": [["Mg", "8f", 0.228, 0.1425, 0.2459], ["Ni", "4e", 0, 0.1424, 0.25], ["Ta", "8f", 0.1144, 0.3335, 0.7451], ["O", "8f", 0.0582, 0.1216, 0.5859], ["O", "8f", 0.0694, 0.3875, 0.0832], ["O", "8f", 0.1858, 0.3974, 0.4563], ["O", "8f", 0.1906, 0.1453, 0.8827]], "relaxed_in": "r²SCAN+U (U = 2.4 eV on Ni)", "starting_structure": "a calculated one from the Materials Project", "slab": {"atoms": 78, "thickness_A": 15.4, "surface_cell": {"a": 5.91, "b": 9.84, "gamma": 107.5}}}, "ground_state": {"method": "r²SCAN+U", "program": "dft", "energy_above_hull_meV_per_atom": 28, "magnetic_order": "ferromagnetic", "kind_of_order_is_decided_in_this_method": false}, "notes_on_the_results": {"notes": ["Relaxing forms new Mg–O bonds of 2.04 Å in place of severed ones.", "It moves O atoms by up to 1.3 Å, so the values are of a face that has rearranged, and may no longer end as it was cut.", "Another cut of this face gives 1.35 J/m².", "The remaining notes are on the crystal's structure and ground state.", "The magnetic order is undecided, since the lowest states are too close to rank with confidence."]}, "run_times": {"this_property": ["The learned potential PET-OMat, first guess at the structure, which DFT may not use (26 atoms): 11 s on 4 vCPUs (AMD EPYC).", "The learned potential PET-OMat, screening and relaxations of candidate slabs, 4 runs: from 1.9 min (at most 96 atoms, 1 face) to 7.9 min (at most 200 atoms, 6 faces) on 16 vCPUs (AMD EPYC), summing to 17 min.", "r²SCAN+U relaxation in a fixed cell, 3 runs (52 atoms, spin-polarised, cell with vacuum): from 39 s (12 k-points, 5 steps) to 55 s (12 k-points, 6 steps) on 16 vCPUs, summing to 2.4 min.", "r²SCAN+U single point, 4 runs (spin-polarised): from 11 s (26 atoms, 48 k-points) to 35 s (52 atoms, 12 k-points, cell with vacuum) on 16 vCPUs (AMD EPYC), summing to 1.8 min.", "r²SCAN+U single point (26 atoms, 60 k-points, spin-polarised): 40 s on 4 vCPUs (Intel Xeon 6975P-C).", "r²SCAN+U relaxation in a fixed cell, 7 runs (spin-polarised, cell with vacuum): from 56 s (52 atoms, 8 k-points, 7 steps) to 2.8 min (78 atoms, 8 k-points, 6 steps) on 16 vCPUs (Intel Xeon), summing to 12 min.", "r²SCAN+U single point, 13 runs (spin-polarised): from 28 s (52 atoms, 9 k-points, cell with vacuum) to 2.5 min (78 atoms, 12 k-points, cell with vacuum) on 16 vCPUs (Intel Xeon), summing to 17 min.", "r²SCAN+U single point with band energies, 5 runs (78 atoms, spin-polarised, cell with vacuum): from 2.9 min (12 k-points, bands at 22 k-points) to 4.5 min (16 k-points, bands at 38 k-points) on 16 vCPUs (Intel Xeon), summing to 19 min.", "r²SCAN+U single point with band energies, 2 runs (26 atoms, bands at 1 k-point, spin-polarised): 27 s (24 k-points) and 29 s (25 k-points) on 4 vCPUs (Intel Xeon).", "HSE06 single point with band energies (26 atoms, 25 k-points, bands at 3 k-points, spin-polarised): 66 s on 16 vCPUs (Intel Xeon).", "HSE06 single point, 5 runs (52 atoms, spin-polarised, cell with vacuum): from 4.5 min (9 k-points) to 9.8 min (6 k-points) on 16 vCPUs (Intel Xeon), summing to 32 min.", "Together these used 27 vCPU-hours.", "These runs were for 5 cuts of its faces together."]}}